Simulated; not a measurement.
{"material": "amorphous SiO₂/largely crystalline HfO₂ with an oxide layer of 50% La and 50% Pa", "family": "dipole layers between amorphous silica and largely crystalline hafnia", "design": {"dopant": "La", "codopant": "Pa", "share": 50}, "added_cations_1e14_per_cm2": {"La": 3.63, "Pa": 3.63}, "method": "Learned potentials made this structure. NEP89 quenched the two films, and PET-MAD relaxed them, and then, with every mass set to 25 u, melted the middle of the stack at 5000 K, held it at 3200 K for 4.5 ps, cooled it to 1400 K in 9 ps and then to 100 K, and relaxed it. r²SCAN at 500 eV (PAW, Γ point, dipole correction) then relaxed it for up to 12 steps, towards 0.12 eV/Å. Atoms tagged 0 stayed where the potentials put them, and those tagged 2 moved as one body. The undoped stacks' and crystalline oxides' values were calculated beforehand in the DFT code, with the same PAW files. A threshold shift is the vacuum step of a blank, which is the same stack with a layer of HfO₂, less this stack's.", "check_against_measurements": "This method missed its check: for six elements, differences between mean shifts were 0.32 V off, where 0.25 was allowed and predicting no change gives 0.44. That supports a large change's direction, and not its size. The other quantities are unchecked. No measured shift was compared for Pa.", "limits": "There is no silicon channel, gate metal or fixed charge, and the layer was put at the interface by hand. The potentials have no explicit long-range electrostatics. PET-MAD's energies favour large dipoles more than r²SCAN's do, so it probably exaggerates differences between layers. The slab's free faces can set its gap. The melt's height is fixed by an assumed volume for each oxide, which the added thickness mostly repeats.", "note": "This is one small glass. Its step scatters from glass to glass by 0.6 to 1.2 V, depending on the layer, so only the mean of many is a prediction. A state's shares are as the DFT code divides it among the atoms, and another division would give other shares.", "zero_of_the_shifts": "The blank only adds HfO₂ to HfO₂, which should shift nothing, yet its vacuum step lies 0.26 ± 0.05 V from that of the stack with no layer, for an unknown cause. So the zero of these shifts is unsure by about that much, and those from the blank were mostly more negative than the measured ones.", "threshold_shift_of_all_cells_V": {"mean": -0.387, "standard_error": 0.07, "cells": 128, "mean_from_the_stack_with_no_layer": -0.122}, "r2SCAN": {"vacuum_step_hafnia_less_silica_eV": -0.879, "slab_gap_eV": 3.158, "highest_filled_state_shares": {"Si": 0.0, "O": 0.95, "Hf": 0.05, "La": 0.0, "Pa": 0.0}, "lowest_empty_state_shares": {"Si": 0.0, "O": 0.11, "Hf": 0.01, "La": 0.0, "Pa": 0.87}, "threshold_shift_V": 0.027, "largest_force_left_eV_per_angstrom": 0.42, "dopants": {"La": {"effective_coordination_number": 6.7, "oxygen_bond_angstrom": 2.478, "share_of_its_oxygens_on_Si": 0.36, "share_of_its_oxygens_on_Hf": 0.6}, "Pa": {"effective_coordination_number": 5.06, "oxygen_bond_angstrom": 2.166, "share_of_its_oxygens_on_Si": 0.3, "share_of_its_oxygens_on_Hf": 0.55}}, "Si_O_Si_bridges": 42, "oxygens_on_one_Si": 12, "O_O_bonds": 0}, "structure_from_the_learned_potentials": {"cell_angstrom": [10.5, 10.5, 30.0], "elements": "Si O Si O O O O O O Si O O O O Si Si O Si O Si O O O O Si O Si Si O O Si O O Si Si Si O O O Si O Si O O O Si Si Si Si O O O O O O O O O O O Si Si O O Si O O Si O O O O O O O Hf Hf O O Hf O O O Hf O O Hf O Hf O O Hf O Hf O O Hf Hf O O Hf O O Hf O O O O Hf Hf Hf O O O O O Hf O Hf O O O O O O O O Hf Hf O O O Hf Hf Hf O O O O O O Hf Hf O O O O O O La O O O O O La O La O O Pa O Pa La Pa O O Pa", "tags": "000101000011010100011110011110011111011001010010000110010001110111100011112121111121212121212111112212112121222211122122222112111221221212221222111111111111111111111111", "positions_angstrom": [[9.522, 5.212, 6.59], [1.116, 10.161, 7.801], [8.882, 2.516, 6.583], [9.91, 5.929, 14.121], [2.77, 6.05, 5.758], [10.076, 2.214, 12.134], [8.828, 3.955, 5.806], [6.67, 3.954, 9.156], [2.35, 8.626, 5.876], [1.227, 9.735, 6.211], [5.614, 8.313, 12.766], [10.165, 5.476, 16.688], [7.623, 1.512, 6.316], [4.504, 8.205, 10.301], [9.323, 7.994, 6.53], [3.185, 4.571, 9.333], [2.025, 3.406, 5.495], [4.542, 7.228, 9.041], [2.175, 1.933, 7.546], [3.81, 1.108, 11.053], [0.301, 8.77, 10.522], [0.5, 1.394, 9.705], [3.092, 2.115, 12.092], [5.944, 7.46, 8.222], [6.15, 8.318, 6.842], [0.804, 0.049, 12.075], [6.454, 5.282, 15.322], [9.893, 7.78, 9.631], [2.971, 0.709, 9.695], [8.635, 5.38, 7.958], [1.447, 2.0, 6.089], [6.49, 9.796, 10.626], [8.873, 0.312, 10.79], [5.234, 9.114, 11.408], [9.424, 6.362, 15.575], [0.265, 4.885, 10.603], [1.71, 0.561, 5.368], [6.403, 3.844, 12.135], [9.871, 2.95, 14.794], [3.375, 7.465, 6.326], [9.518, 6.581, 5.748], [10.292, 1.009, 11.116], [7.717, 8.217, 6.422], [4.174, 5.797, 9.689], [3.365, 7.484, 7.951], [2.111, 4.739, 6.472], [5.153, 7.467, 14.087], [8.258, 4.146, 8.933], [6.875, 0.624, 7.482], [3.033, 4.495, 7.767], [9.944, 7.774, 8.036], [3.445, 5.327, 12.353], [0.504, 4.78, 12.177], [5.924, 9.937, 6.935], [8.842, 2.826, 8.181], [8.383, 8.287, 9.944], [4.935, 7.755, 5.871], [0.576, 4.932, 6.97], [10.242, 9.147, 5.842], [10.405, 6.358, 10.106], [7.934, 9.85, 9.907], [5.626, 2.695, 9.536], [5.98, 1.523, 8.475], [5.289, 5.365, 16.439], [0.346, 8.941, 12.167], [9.242, 4.192, 10.278], [4.445, 2.605, 14.874], [1.67, 0.915, 8.698], [10.326, 1.927, 6.212], [8.086, 10.448, 8.328], [1.679, 4.442, 9.92], [1.351, 7.858, 12.79], [5.028, 1.244, 20.969], [6.839, 3.808, 14.813], [1.443, 4.78, 24.628], [9.954, 2.079, 16.581], [8.448, 6.225, 23.097], [2.718, 4.118, 18.42], [7.039, 9.417, 19.676], [1.266, 0.051, 19.443], [4.894, 9.308, 17.642], [6.345, 6.885, 18.585], [6.692, 2.39, 22.622], [10.23, 2.841, 20.393], [1.437, 2.337, 24.565], [2.263, 5.433, 16.195], [3.192, 3.633, 24.204], [1.473, 6.41, 20.974], [6.693, 3.64, 24.208], [8.349, 3.776, 20.35], [4.946, 10.031, 24.624], [3.214, 7.41, 20.456], [10.19, 7.632, 22.606], [1.336, 5.561, 17.965], [8.5, 1.252, 20.87], [9.904, 9.45, 19.564], [8.423, 0.212, 19.056], [3.18, 3.488, 16.394], [6.696, 10.36, 22.811], [8.449, 10.037, 24.622], [6.735, 2.56, 20.559], [3.196, 5.104, 22.812], [7.409, 0.614, 14.443], [5.039, 10.438, 19.239], [10.193, 10.359, 22.8], [3.112, 0.7, 19.078], [3.191, 2.382, 22.616], [8.422, 6.837, 20.778], [4.946, 0.974, 23.102], [10.196, 8.886, 24.19], [1.444, 0.971, 23.089], [10.185, 2.386, 22.61], [10.45, 6.844, 18.745], [10.384, 0.419, 15.29], [8.337, 3.091, 17.249], [8.444, 2.344, 24.574], [4.946, 6.222, 23.101], [4.674, 8.859, 20.415], [3.198, 8.885, 24.194], [6.706, 7.638, 22.615], [3.2, 7.631, 22.612], [3.198, 10.356, 22.804], [4.94, 4.783, 24.632], [5.224, 3.782, 20.169], [1.188, 1.163, 20.974], [1.446, 7.589, 24.56], [6.623, 1.35, 18.896], [10.374, 7.685, 20.467], [6.509, 7.639, 20.46], [8.456, 7.594, 24.572], [6.695, 5.11, 22.818], [4.931, 6.399, 21.007], [8.444, 0.978, 23.096], [1.445, 6.217, 23.093], [4.917, 7.341, 17.293], [4.939, 2.34, 24.578], [9.519, 7.963, 15.84], [4.951, 7.59, 24.57], [8.446, 4.788, 24.629], [10.195, 5.104, 22.808], [0.033, 4.14, 18.864], [6.701, 8.887, 24.2], [10.192, 3.634, 24.2], [1.447, 10.031, 24.615], [9.468, 8.992, 13.024], [4.129, 3.3, 9.6], [5.886, 5.974, 13.926], [8.436, 0.329, 17.019], [7.826, 5.987, 15.876], [6.376, 1.963, 16.35], [1.527, 2.376, 16.407], [1.582, 3.621, 20.835], [2.471, 3.901, 14.204], [5.355, 1.766, 10.875], [3.576, 7.217, 14.318], [8.726, 3.913, 13.099], [5.771, 8.02, 15.479], [1.29, 1.84, 13.855], [1.732, 8.848, 20.324], [3.177, 6.919, 18.456], [3.335, 2.93, 20.119], [4.16, 10.238, 11.844], [8.645, 9.704, 14.954], [8.464, 5.183, 18.405], [1.886, 5.934, 13.691], [10.293, 1.429, 18.748], [4.492, 2.463, 17.534], [4.642, 3.682, 13.016]]}, "structure_after_r2SCAN": {"cell_angstrom": [10.5, 10.5, 30.0], "elements": "Si O Si O O O O O O Si O O O O Si Si O Si O Si O O O O Si O Si Si O O Si O O Si Si Si O O O Si O Si O O O Si Si Si Si O O O O O O O O O O O Si Si O O Si O O Si O O O O O O O Hf Hf O O Hf O O O Hf O O Hf O Hf O O Hf O Hf O O Hf Hf O O Hf O O Hf O O O O Hf Hf Hf O O O O O Hf O Hf O O O O O O O O Hf Hf O O O Hf Hf Hf O O O O O O Hf Hf O O O O O O La O O O O O La O La O O Pa O Pa La Pa O O Pa", "tags": "000101000011010100011110011110011111011001010010000110010001110111100011112121111121212121212111112212112121222211122122222112111221221212221222111111111111111111111111", "positions_angstrom": [[9.522, 5.212, 6.59], [1.116, 10.161, 7.801], [8.882, 2.516, 6.583], [9.759, 6.135, 13.936], [2.77, 6.05, 5.758], [10.076, 2.283, 12.111], [8.828, 3.955, 5.806], [6.67, 3.954, 9.156], [2.35, 8.626, 5.876], [1.227, 9.735, 6.211], [5.707, 8.361, 12.655], [10.072, 5.635, 16.484], [7.623, 1.512, 6.316], [4.478, 8.223, 10.282], [9.323, 7.994, 6.53], [3.199, 4.58, 9.327], [2.025, 3.406, 5.495], [4.542, 7.228, 9.041], [2.175, 1.933, 7.546], [3.814, 1.138, 11.044], [0.335, 8.86, 10.452], [0.498, 1.459, 9.667], [3.126, 2.175, 12.071], [5.944, 7.46, 8.222], [6.15, 8.318, 6.842], [0.886, 0.16, 11.996], [6.395, 5.378, 15.204], [9.911, 7.824, 9.63], [2.972, 0.722, 9.696], [8.635, 5.38, 7.958], [1.447, 2.0, 6.089], [6.479, 9.85, 10.533], [8.885, 0.378, 10.769], [5.247, 9.164, 11.332], [9.302, 6.54, 15.404], [0.28, 4.923, 10.59], [1.71, 0.561, 5.368], [6.42, 3.916, 12.0], [9.995, 3.237, 14.734], [3.375, 7.465, 6.326], [9.518, 6.581, 5.748], [10.306, 1.088, 11.088], [7.717, 8.217, 6.422], [4.223, 5.784, 9.658], [3.365, 7.484, 7.951], [2.111, 4.739, 6.472], [5.138, 7.547, 13.94], [8.258, 4.146, 8.933], [6.875, 0.624, 7.482], [3.033, 4.495, 7.767], [9.944, 7.774, 8.036], [3.46, 5.4, 12.253], [0.541, 4.813, 12.165], [5.924, 9.937, 6.935], [8.842, 2.826, 8.181], [8.409, 8.322, 9.982], [4.935, 7.755, 5.871], [0.576, 4.932, 6.97], [10.242, 9.147, 5.842], [10.425, 6.415, 10.148], [7.959, 9.884, 9.9], [5.633, 2.699, 9.536], [5.98, 1.523, 8.475], [5.171, 5.42, 16.276], [0.41, 9.064, 12.089], [9.266, 4.228, 10.26], [4.556, 2.703, 14.835], [1.67, 0.915, 8.698], [10.326, 1.927, 6.212], [8.086, 10.448, 8.328], [1.688, 4.487, 9.903], [1.373, 7.935, 12.685], [5.101, 1.443, 20.745], [6.843, 3.928, 14.692], [1.504, 4.918, 24.439], [10.114, 2.538, 16.609], [8.509, 6.362, 22.909], [2.879, 4.495, 18.166], [7.092, 9.506, 19.559], [1.32, 0.097, 19.26], [5.016, 9.48, 17.476], [6.41, 6.996, 18.407], [6.752, 2.527, 22.433], [10.376, 2.864, 20.178], [1.497, 2.474, 24.377], [2.168, 5.698, 15.895], [3.253, 3.77, 24.016], [1.53, 6.496, 20.793], [6.754, 3.777, 24.02], [8.544, 3.854, 20.15], [5.007, 10.168, 24.436], [3.251, 7.497, 20.276], [10.251, 7.77, 22.418], [1.281, 5.641, 17.695], [8.582, 1.329, 20.683], [9.963, 9.464, 19.302], [8.482, 0.266, 18.89], [3.352, 3.794, 16.207], [6.757, 10.497, 22.623], [8.51, 10.174, 24.434], [6.87, 2.673, 20.38], [3.257, 5.241, 22.624], [7.511, 0.849, 14.361], [5.129, 10.507, 19.149], [10.254, 10.496, 22.612], [3.176, 0.752, 18.929], [3.252, 2.52, 22.428], [8.463, 6.923, 20.614], [5.007, 1.111, 22.914], [10.257, 9.023, 24.002], [1.505, 1.108, 22.901], [10.246, 2.524, 22.422], [10.429, 6.782, 18.656], [10.517, 0.717, 15.39], [8.275, 3.259, 17.106], [8.505, 2.482, 24.385], [5.007, 6.359, 22.912], [4.732, 8.946, 20.288], [3.258, 9.022, 24.006], [6.767, 7.775, 22.427], [3.261, 7.768, 22.423], [3.259, 10.493, 22.615], [5.001, 4.92, 24.444], [5.47, 3.944, 19.851], [1.164, 1.187, 20.788], [1.506, 7.726, 24.371], [6.7, 1.433, 18.732], [10.424, 7.769, 20.312], [6.556, 7.724, 20.304], [8.517, 7.731, 24.384], [6.756, 5.247, 22.63], [4.971, 6.494, 20.812], [8.505, 1.115, 22.907], [1.506, 6.354, 22.905], [4.953, 7.522, 17.175], [5.0, 2.477, 24.39], [9.419, 8.119, 15.758], [5.012, 7.727, 24.382], [8.506, 4.925, 24.441], [10.256, 5.241, 22.62], [0.104, 4.002, 18.323], [6.762, 9.024, 24.012], [10.252, 3.771, 24.012], [1.508, 10.168, 24.426], [9.57, 9.188, 12.992], [4.13, 3.3, 9.602], [5.807, 6.022, 13.795], [8.363, 0.4, 16.888], [7.716, 6.146, 15.768], [6.453, 2.017, 16.242], [1.685, 2.727, 16.285], [1.728, 3.622, 20.356], [2.698, 4.06, 14.12], [5.366, 1.787, 10.881], [3.552, 7.391, 14.1], [8.72, 4.036, 13.03], [5.73, 8.074, 15.339], [1.332, 2.044, 13.831], [1.76, 8.926, 20.18], [3.213, 7.178, 18.248], [3.571, 3.037, 19.603], [4.171, 10.262, 11.82], [8.83, 9.995, 14.908], [8.432, 5.322, 18.285], [1.921, 6.053, 13.588], [10.336, 1.452, 18.554], [4.438, 2.643, 17.571], [4.69, 3.77, 12.904]]}, "run_times": ["melt and quench of 2 cells with the learned potential PET-MAD, 64 runs (168 atoms): 1,933 to 6,230 s each on 4 vCPUs (AMD EPYC, Intel Xeon).", "r²SCAN relaxation, 128 runs (168 atoms): 371 to 2,107 s each on 16 vCPUs (AMD EPYC, Intel Xeon).", "HSE06 single point, 4 runs (168 atoms): 621 to 896 s each on 16 vCPUs (AMD EPYC, Intel Xeon)."]}